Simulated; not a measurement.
{"formula": "KEu2F8", "space_group": "C2/m", "property": "Mössbauer parameters", "of": {"nucleus": "151Eu"}, "method": {"name": "r²SCAN", "program": "dft", "known_error": "In our tests its isomer shifts missed 26 measured ones by 1.3 mm/s on average, of a range of 14."}, "notes": ["The parameters are for atoms at rest. Velocities are for the γ ray of 21.54 keV. The coupling is eQVzz, for the ground level's tabulated quadrupole moment Q of +903 mb (Stone, IAEA, INDC(NDS)-0833, 2021).", "The isomer shift is against EuF₃, from the density at the nucleus by a straight line that is fitted to the measured shifts of 26 sites. It spreads the shifts of Eu(II) about half as widely again as they are measured. For Eu(III) it has held only in oxides and a fluoride. Beside Cl and Br, r²SCAN left that ion partly divalent, and its shift 4 mm/s too low. We haven't compared this nucleus's calculated couplings with measured ones.", "Spin–orbit coupling is left out, which can move the gradients at and beside Eu. In our tests it moved some heavy elements' by next to nothing, and Bi's in Bi₂Se₃ by over half.", "The gradients are those of the magnetic state, whose order, uneven filling of the orbitals or slight distortion can give a site a gradient or an asymmetry that the structure's symmetry forbids.", "In a metal, Eu that is really trivalent or of intermediate valence can come out too nearly divalent, with a shift that is several mm/s too low.", "The remaining notes are on the crystal's structure and ground state.", "r²SCAN can make the volume of a compound of divalent Eu 5% too small. It also binds trivalent Eu too weakly, by about 0.6 eV for each Eu atom beyond its usual error, in our test against measurement.", "r²SCAN can choose the wrong magnetic order in a metal."], "caution": "The crystal's structure or ground state is in some doubt; see the notes after the results.", "structure": {"cell": {"a": 6.935, "b": 10.722, "c": 4.334, "beta": 98.61}, "sites": [["K", "2a", 0, 0, 0], ["Eu", "4h", 0, 0.325, 0.5], ["F", "4g", 0, 0.2661, 0], ["F", "4i", 0.3946, 0, 0.2335], ["F", "8j", 0.1905, 0.1447, 0.573]], "relaxed_in": "r²SCAN", "starting_structure": "a guess, made by putting other elements into another crystal's structure, and relaxing or resizing it with learned potentials"}, "values": {"sites": {"Eu": {"isomer_shift_mm_per_s": 6.8, "quadrupole_coupling_mm_per_s": null}}}, "ground_state": {"method": "r²SCAN", "program": "dft", "energy_above_hull_meV_per_atom": 12, "magnetic_order": "ferromagnetic"}, "notes_on_the_results": {"notes": ["At Eu the calculation gives a quadrupole coupling eQVzz of +13.78 mm/s, from Vzz = +11.0 at 48° to its shortest bond (to F) and η = 0.46, with Vzz in 10²¹ V/m².", "No quadrupole coupling is given as a value, since the f shell isn't half full, and this calculation can't be relied on for which of its orbitals are filled.", "No hyperfine field is given, since in our tests at Eu and Gd its contact part was 3 to 8 times the whole measured field.", "The remaining notes are on the crystal's structure and ground state.", "Its Eu has a moment of about 6 μB, which marks it as trivalent, or nearly so. The real trivalent ion has no moment in its ground state, since its orbital moment, which is left out here, cancels its spin. r²SCAN also puts its one empty majority-spin 4f level at or just above the Fermi level, which closes any real gap or makes it far too narrow.", "The ground state's Fermi level lies about 0.1 eV below a gap of about 0.4 eV, with 1 hole between them for every 11 atoms. r²SCAN puts europium's filled 4f states too high, which often closes a gap, and then makes its magnetic order unreliable. In that functional the crystal's electrons nearly fill whole bands, so the real one may well be a semiconductor."]}, "run_times": {"this_property": ["r²SCAN single point with electric field gradients, 2 runs (11 atoms, spin-polarised): 92 s (588 k-points) and 3.3 min (1,296 k-points) on 16 vCPUs (Intel Xeon)."]}}